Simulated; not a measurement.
{"formula": "La3AlVSe7", "space_group": "P6_3", "property": "electronic permittivity and Born charges", "method": {"name": "HSE06 perturbation theory, with the ions held, on the structure from r²SCAN+rVV10, in its magnetic order", "program": "dft", "known_error": "In our tests of HSE06 on 15 magnetic insulators, beside four in which it gave no value or didn't finish, the electronic permittivity was typically 6% from the measured one, and no crystal's mean error was much over 10%, except in two compounds of Eu, whose values were 20 and 51% too high."}, "notes": ["The indices and the reflectance, at normal incidence, hold well below the gap and above the vibrations, and the polarisability is by Clausius and Mossotti's relation. A single permittivity is a mean over directions, and the single index and the reflectance follow from the mean electronic permittivity. The principal indices are listed lowest first, and the birefringence is their spread.", "Tensors have x along a and y in the plane of a and b, and a Born tensor is that of the atom at its site's listed position, with a row for each direction of the field. An element's sites are numbered in the structure's order.", "The structure's stability wasn't tested in HSE06.", "The remaining notes are on the crystal's structure and ground state.", "Without a U, the gap in r²SCAN+rVV10 of a compound with moments on an open d shell can be several times too narrow.", "r²SCAN+rVV10 can choose the wrong magnetic order, or give one to a crystal that really has none."], "values": {"electronic_permittivity": 6.99, "refractive_index": 2.64, "principal_refractive_indices": [2.641, 2.641, 2.648], "birefringence": 0.007, "reflectance_below_the_gap": 0.203, "electronic_polarisability_Å3_per_formula_unit": 48.6, "electronic_permittivity_tensor": [[6.97, 0, 0], [0, 6.97, 0], [0, 0, 7.01]], "born_charges_e": [{"site": "La", "mean": 4.25, "tensor": [[3.68, -0.18, 0.21], [-0.11, 5.26, 0.59], [0.21, 0.05, 3.8]]}, {"site": "Al", "mean": 2.49, "tensor": [[2.27, 0.06, 0], [-0.06, 2.27, 0], [0, 0, 2.92]]}, {"site": "V", "mean": 0.95, "tensor": [[0.65, -0.03, 0], [0.03, 0.65, 0], [0, 0, 1.55]]}, {"site": "Se1", "mean": -2.41, "tensor": [[-2.24, -0.01, 0], [0.01, -2.24, 0], [0, 0, -2.74]]}, {"site": "Se2", "mean": -2.26, "tensor": [[-2.51, -0.05, 0.05], [-0.15, -1.84, -0.39], [0.02, -0.22, -2.44]]}, {"site": "Se3", "mean": -2.33, "tensor": [[-2.6, 0.25, 0.24], [0.29, -2.44, -0.14], [0.36, -0.1, -1.94]]}]}, "structure": {"cell": {"a": 10.468, "c": 6.445}, "sites": [["La", "6c", 0.1544, 0.3759, 0], ["Al", "2b", "1/3", "2/3", 0.4177], ["V", "2a", 0, 0, 0.315], ["Se", "2b", "1/3", "2/3", 0.7826], ["Se", "6c", 0.098, 0.2341, 0.5666], ["Se", "6c", 0.0915, 0.5684, 0.2777]], "relaxed_in": "r²SCAN+rVV10", "starting_structure": "a guess, made by putting other elements into another crystal's structure, and relaxing or resizing it with learned potentials"}, "ground_state": {"method": "r²SCAN+rVV10", "program": "dft", "energy_above_hull_meV_per_atom": 0, "magnetic_order": "antiferromagnetic"}, "run_times": {"this_property": ["HSE06 single point (24 atoms, 12 k-points, spin-polarised): 4.2 min on 16 vCPUs (Intel Xeon).", "HSE06 DFPT permittivity and Born charges with their ground state (24 atoms, 12 k-points, further k-points of its own for the field's response, spin-polarised): 32 min on 32 vCPUs (Intel Xeon).", "Together these used 18 vCPU-hours."]}}